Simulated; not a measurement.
{"formula": "La2S3", "space_group": "Pnma", "property": "relaxed structure and ground state", "method": {"name": "r²SCAN", "program": "VASP 6.6.1", "in_general": "The crystal is relaxed with density functional theory in VASP, a plane-wave PAW code, using r²SCAN, a meta-GGA functional, with spin. DFT starts from a learned potential's guess (PET-MAD or PET-OMat) where that lies near the starting structure, and from the starting structure too where the guess goes far. A few collinear magnetic orders are tried wherever a moment survives, and the relaxation keeps the starting symmetry unless such an order lowers it. All this is at 0 K, for perfectly ordered crystals, without zero-point energy, spin–orbit coupling, a Hubbard U or long-range dispersion forces. VASP gives the energies, forces and stresses, and our own optimiser moves the atoms and the cell, with the stress corrected for the finite cutoff."}, "structure": {"cell": {"a": 7.624, "b": 4.163, "c": 15.908}, "sites": [["La", "4c", 0.1459, 0.25, 0.2047], ["La", "4c", 0.2642, 0.25, 0.9558], ["S", "4c", 0.0117, 0.25, 0.3906], ["S", "4c", 0.1465, 0.25, 0.7803], ["S", "4c", 0.3713, 0.25, 0.5671]], "relaxed_in": "r²SCAN", "starting_structure": "a measured one from the Crystallography Open Database", "before_relaxation": {"space_group": "Pnma", "cell": {"a": 7.66, "b": 4.22, "c": 15.95}, "sites": [["La", "4c", 0.146, 0.25, 0.204], ["La", "4c", 0.265, 0.25, 0.955], ["S", "4c", 0.009, 0.25, 0.391], ["S", "4c", 0.144, 0.25, 0.779], ["S", "4c", 0.371, 0.25, 0.566]]}}, "values": {"volume_Å3_per_atom": 25.25, "density_g_per_cm3": 4.92, "formation_energy_eV_per_atom": -2.523, "cohesive_energy_eV_per_atom": 5.85, "band_gap_eV": 1.35, "least_direct_gap_eV": 1.35, "magnetic_order": "none"}, "measured": ["Measured at an unlisted temperature: a = 7.660 Å, b = 4.220 Å and c = 15.950 Å (Materials Research Bulletin 4, 227, 1969; COD 1527122). The relaxed volume is 2.1% smaller. In the measured cell, the relaxed fractional coordinates put every atom within 0.03 Å of its measured place."], "notes_on_the_results": {"notes": ["Relaxed La₂S₃: space group Pnma, 20 atoms in the primitive cell, 25.25 Å³ per atom, 4.92 g/cm³", "Neighbours: La1 has 8 S at 2.88 to 3.17 Å. La2 has 7 S at 2.89 to 3.09 Å. S1 has 5 La at 2.89 to 3.17 Å. S2 has 5 La (2 at 2.88, 1 at 2.93 and 2 at 3.06 Å). S3 has 5 La (2 at 2.92 and 3 at 3.02 Å).", "Formation energy: −2.523 eV per atom, from double hcp La (space group P6_3/mmc) and orthorhombic S₈ (space group Fddd).", "Magnetism: no moments survive from a start with parallel spins.", "Band gap (r²SCAN): 1.35 eV, direct, at Γ."]}, "run_times": {"this_calculation": ["VASP, r²SCAN single point (20 atoms, 12 k-points, spin-polarised, light settings): 8.3 min on 4 vCPUs (AMD EPYC).", "VASP, r²SCAN single point (20 atoms, 40 k-points): 6.4 min on 16 vCPUs (AMD EPYC).", "The learned potential PET-OMat, finite-difference Hessian to precondition DFT's relaxation (20 atoms): 9 s on 4 vCPUs (AMD EPYC).", "VASP, r²SCAN relaxation (20 atoms, 12 k-points, 3 steps): 6.4 min on 16 vCPUs (AMD EPYC).", "VASP, r²SCAN single point with band energies (20 atoms, 16 k-points, bands at 48 k-points): 14 min on 16 vCPUs (AMD EPYC).", "Together these used 7.7 vCPU-hours."]}}